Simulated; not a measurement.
{"formula": "La3S4", "space_group": "I-43d", "property": "relaxed structure and ground state", "method": {"name": "PBE+D3", "program": "dft", "in_general": "The crystal is relaxed with density functional theory in a plane-wave PAW code, using PBE+D3, with spin. That is PBE, a GGA functional, with the D3(BJ) correction for dispersion forces. DFT starts from a learned potential's guess (PET-MAD or PET-OMat) where that lies near the starting structure, and from the starting structure too where the guess goes far. A few collinear magnetic orders are tried wherever a moment survives, and the relaxation keeps the starting symmetry unless such an order lowers it. All this is at 0 K, for perfectly ordered crystals, without zero-point energy, spin–orbit coupling or a Hubbard U."}, "values": {"volume_Å3_per_atom": 23.02, "density_g_per_cm3": 5.62, "formation_energy_eV_per_atom": -2.29, "band_gap_eV": 0.0, "magnetic_order": "none"}, "structure": {"cell": {"a": 8.638}, "sites": [["La", "12a", 0.375, 0, 0.25], ["S", "16c", 0.0761, 0.0761, 0.0761]], "relaxed_in": "PBE+D3", "starting_structure": "a measured one from the Crystallography Open Database", "before_relaxation": {"space_group": "I-43d", "cell": {"a": 8.73}, "sites": [["La", "12a", 0.375, 0, 0.25], ["S", "16c", 0.075, 0.075, 0.075]]}}, "measured": ["Measured at an unlisted temperature: a = 8.730 Å (Bulletin de la Societe Chimique de France, page 30, 1969; COD 1539565). The relaxed volume is 3.1% smaller. In the measured cell, the relaxed fractional coordinates put every atom within 0.02 Å of its measured place."], "notes_on_the_results": {"notes": ["Relaxed La₃S₄: space group I-43d, 14 atoms in the primitive cell, 23.02 Å³ per atom, 5.62 g/cm³", "Neighbours: La has 8 S (4 at 2.92 and 4 at 3.06 Å). S has 6 La (3 at 2.92 and 3 at 3.06 Å).", "Formation energy: −2.290 eV per atom, from double hcp La (space group P6_3/mmc) and orthorhombic S₈ (space group Fddd).", "Magnetism: no moments. No lower state came from starting with parallel or opposed spins.", "Band gap (PBE+D3): none, so it is a metal. The density of states at the Fermi level, averaged over about 0.1 eV, is 0.92 per eV per atom."]}, "run_times": {"this_calculation": ["PBE+D3 single point, 10 runs (14 atoms): from 8 s (5×5×5 k-mesh, light settings) to 28 s (5×5×5 k-mesh, spin-polarised, light settings) on 4 vCPUs (Intel Xeon), summing to 2.6 min.", "PBE+D3 single point, 2 runs (28 atoms, spin-polarised, light settings): 22 s (64 k-points) and 44 s (54 k-points) on 16 vCPUs.", "PBE+D3 relaxation (14 atoms, 5×5×5 k-mesh, 5 steps): 16 s on 4 vCPUs (Intel Xeon).", "PBE+D3 single point with band energies (14 atoms, 6×6×6 k-mesh, bands at 47 k-points): 28 s on 4 vCPUs (AMD EPYC).", "s-dftd3, D3 dispersion energies at several volumes (14 atoms): 1 s on 4 vCPUs (AMD EPYC).", "Together these used 31 vCPU-minutes."]}}